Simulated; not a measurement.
{"material": "amorphous Sc₀.₉Al₀.₁O₁.₅ on monolayer MoS₂", "family": "amorphous insulators on monolayer channels", "design": {"channel": "MoS2", "host": "Sc", "guest": "Al", "share": 0.1, "nitrogen": 0}, "what": "one periodic stack of amorphous Sc₀.₉Al₀.₁O₁.₅ and monolayer MoS₂, with two interfaces", "formula": "Al5Mo12Sc43H8O76S24", "method": "A stack is periodic, with one perfect trigonal prismatic sheet of 12 formula units between the two faces of a film of the insulator. The film was melted and quenched alone by the learned potential PET-MAD, with every mass set to 25 u, and four hydrogens on each face, which extra anions balance (two H₂O in an oxide). Restraints kept it within 21 Å, the anions apart, and each hydrogen on an anion near its face. That potential, with D3's dispersion, laid the sheet on the film and set the stack's height. Then r²SCAN+rVV10 relaxed its atoms for up to about eight steps at Γ, and r²SCAN at one other k-point lined up the sheet and the film's middle by the potentials at their atoms. The insulator's edges are medians over 6 cells of the glass alone, which PET-MAD quenched and r²SCAN relaxed. They are from PBE0 with 1/ε∞ of exact exchange, in one snapshot of PET-MAD's zero-point and 300 K vibrations. The sheet is cut from the 2H crystal, as r²SCAN+rVV10 relaxes that. Its edges are the free sheet's in HSE06, each moved as spin–orbit coupling moves r²SCAN's. The code is our DFT code, but for the crystal, the spin–orbit shifts and the glass's ε∞, which are VASP's.", "check_against_measurements": {"summary": "This method failed its check, against 20 barriers for holes by photoemission on MoS₂ and WS₂ of one or more layers. A change of insulator was 1.31 eV off (root mean square), where 0.5 was allowed and predicting no change gives 1.28. The values were 1.0 eV off, and the worst, one each of TiO₂ and ZnO, 2.5 eV. Three changes of channel on silica were 0.95 eV off, against 0.57. Six conduction edges by internal photoemission were from 0.4 eV too low to 1.4 eV too high. These figures are from before hydrogen was tethered to the anions in the melt. The channel's gap, which the barrier for electrons subtracts, is unchecked, as are the density, the permittivity and the bonds.", "properties": {}}, "caveats": ["The barriers rest on the dipoles of the film's faces, which the potential and the assumed amount of hydrogen set, and the standard errors leave that out. The potential feels no long-range field, and nothing keeps a film unpolarised. So a stack's barriers are for the film's middle, between faces whose own can differ by 2 eV. An insulator that is grown on a sheet may meet it quite differently, and its screening of the sheet's gap isn't included.", "A stack has a gap if r²SCAN gives it over 0.3 eV at its one k-point. The others are averaged in, and the mean is unsound if they are the majority.", "By our own rule, a cell is partly crystallised if its cations' strongest Bragg peak is over half a perfect crystal's. Glassy ones have 0.15 to 0.4 of it, and some lie between.", "The hybrid's gaps of these glasses can miss those of real films by about 2 eV either way. Silica's is 9.9 eV against a measured 8.9 (Afanas'ev and Stesmans, 2000).", "The quick quench leaves defects in some films, such as molecules of water, or silicon with under four anions."], "this_stack": {"electron_barrier_ev": 3.135, "hole_barrier_ev": 0.735, "r2scan_gap_at_one_k_point_ev": 1.736}, "mean_of_all_stacks": {"electron_barrier_ev": 2.825, "hole_barrier_ev": 1.046, "percent_with_a_gap": 100.0}, "partly_crystallised": false, "strongest_bragg_peak_of_the_cations": 0.407, "closest_pair_across_without_hydrogen": {"atoms": "S–O", "angstrom": 2.9}, "hydrogens_on_no_anion": 0, "quench_ps": 14.7, "structure_from_learned_potential": {"lattice_angstrom": [[11.0, 0.0, 0.0], [-5.5, 9.526, 0.0], [0.0, 0.0, 22.658]], "sites_fractional": [["Mo", 0.1642, 0.6599, 0.0712], ["S", 0.8306, 0.3253, 0.0036], ["S", 0.8304, 0.3281, 0.1385], ["Mo", 0.3317, 0.9937, 0.071], ["S", 0.9977, 0.6599, 0.0018], ["S", 0.9966, 0.6599, 0.1392], ["Mo", 0.1645, 0.1616, 0.07], ["S", 0.8307, 0.8281, 0.0015], ["S", 0.8307, 0.8309, 0.1371], ["Mo", 0.3313, 0.4937, 0.0713], ["S", 0.9985, 0.162, 0.001], ["S", 0.9973, 0.1613, 0.1384], ["Mo", 0.4973, 0.8269, 0.0716], ["S", 0.1659, 0.4947, 0.0024], ["S", 0.1642, 0.4936, 0.1398], ["Mo", 0.4966, 0.3273, 0.0702], ["S", 0.1641, 0.9922, 0.0027], ["S", 0.1643, 0.9938, 0.138], ["Mo", 0.6635, 0.6603, 0.0701], ["S", 0.3312, 0.3289, 0.0019], ["S", 0.3309, 0.3267, 0.1394], ["Mo", 0.8309, 0.9963, 0.0697], ["S", 0.4963, 0.6605, 0.0023], ["S", 0.4991, 0.6612, 0.1401], ["Mo", 0.6618, 0.1592, 0.0711], ["S", 0.3307, 0.826, 0.0026], ["S", 0.3304, 0.8268, 0.1403], ["Mo", 0.83, 0.4944, 0.0704], ["S", 0.4963, 0.1601, 0.0018], ["S", 0.4967, 0.1617, 0.1395], ["Mo", 0.9969, 0.8264, 0.0703], ["S", 0.6634, 0.4937, 0.0013], ["S", 0.6632, 0.4936, 0.1387], ["Mo", 0.9992, 0.3275, 0.0706], ["S", 0.6614, 0.9929, 0.0027], ["S", 0.6651, 0.9952, 0.1397], ["O", 0.0104, 0.7344, 0.7942], ["O", 0.5084, 0.9966, 0.6438], ["O", 0.6264, 0.7691, 0.8229], ["O", 0.8271, 0.6924, 0.2524], ["O", 0.4585, 0.5015, 0.2826], ["O", 0.1668, 0.3349, 0.3445], ["O", 0.338, 0.6209, 0.6169], ["Al", 0.5074, 0.3451, 0.6171], ["Sc", 0.7941, 0.4333, 0.6882], ["O", 0.614, 0.2565, 0.7186], ["Sc", 0.9623, 0.9933, 0.5142], ["O", 0.8331, 0.4775, 0.3318], ["O", 0.8047, 0.404, 0.8774], ["O", 0.9166, 0.3973, 0.5576], ["Sc", 0.7668, 0.1528, 0.4455], ["O", 0.3427, 0.3832, 0.7797], ["Sc", 0.7781, 0.9626, 0.8003], ["Sc", 0.1679, 0.1934, 0.8025], ["O", 0.9079, 0.4581, 0.7731], ["O", 0.4141, 0.9249, 0.8554], ["O", 0.7249, 0.8896, 0.3075], ["Sc", 0.3097, 0.0012, 0.6815], ["O", 0.3655, 0.501, 0.4205], ["O", 0.2486, 0.7048, 0.445], ["Sc", 0.4826, 0.0237, 0.5575], ["O", 0.7793, 0.9514, 0.5585], ["O", 0.5307, 0.3616, 0.4038], ["O", 0.8413, 0.2925, 0.661], ["Sc", 0.1442, 0.9773, 0.323], ["Sc", 0.2728, 0.0951, 0.5234], ["Sc", 0.6718, 0.1123, 0.7022], ["Sc", 0.0242, 0.5123, 0.4899], ["O", 0.3765, 0.2136, 0.6644], ["Sc", 0.3229, 0.6588, 0.5289], ["Sc", 0.6727, 0.0446, 0.3092], ["Sc", 0.946, 0.3877, 0.3401], ["O", 0.1082, 0.1667, 0.713], ["O", 0.6683, 0.9207, 0.4356], ["O", 0.0014, 0.6019, 0.6638], ["Sc", 0.142, 0.3174, 0.4526], ["Sc", 0.4467, 0.787, 0.8139], ["Sc", 0.4362, 0.1423, 0.3964], ["Sc", 0.0044, 0.1563, 0.3153], ["O", 0.9987, 0.0184, 0.3715], ["O", 0.096, 0.9057, 0.6741], ["O", 0.8165, 0.8329, 0.7287], ["Sc", 0.113, 0.64, 0.7495], ["Sc", 0.9013, 0.2985, 0.8326], ["O", 0.6942, 0.4308, 0.613], ["Sc", 0.9892, 0.2574, 0.7099], ["O", 0.4931, 0.2265, 0.5537], ["O", 0.517, 0.4861, 0.6731], ["Sc", 0.2047, 0.2345, 0.6355], ["O", 0.8702, 0.2239, 0.2661], ["O", 0.2371, 0.6193, 0.8124], ["O", 0.4893, 0.8592, 0.5157], ["Sc", 0.6542, 0.6858, 0.2884], ["Sc", 0.4864, 0.3332, 0.7464], ["O", 0.1022, 0.9444, 0.4801], ["O", 0.3835, 0.0192, 0.4712], ["O", 0.0713, 0.0618, 0.258], ["O", 0.2765, 0.955, 0.588], ["O", 0.0599, 0.4381, 0.4144], ["O", 0.9791, 0.0113, 0.8142], ["O", 0.801, 0.1028, 0.8733], ["Sc", 0.1352, 0.8138, 0.4345], ["O", 0.4156, 0.7647, 0.3485], ["Al", 0.4793, 0.5796, 0.6129], ["O", 0.6908, 0.1482, 0.533], ["Sc", 0.8683, 0.1855, 0.5839], ["O", 0.8588, 0.1765, 0.3672], ["Al", 0.2577, 0.4894, 0.7708], ["O", 0.6818, 0.5222, 0.7644], ["Sc", 0.445, 0.7943, 0.6794], ["Sc", 0.2526, 0.5786, 0.374], ["O", 0.5855, 0.0855, 0.385], ["Sc", 0.4633, 0.4465, 0.4868], ["O", 0.7886, 0.3532, 0.4476], ["Sc", 0.8102, 0.8802, 0.6406], ["O", 0.0683, 0.3009, 0.6201], ["O", 0.278, 0.8064, 0.7082], ["Sc", 0.3693, 0.3668, 0.3551], ["O", 0.6784, 0.5123, 0.4973], ["O", 0.1421, 0.4755, 0.7095], ["Sc", 0.0752, 0.7765, 0.6086], ["Sc", 0.7132, 0.3474, 0.5353], ["O", 0.6063, 0.7454, 0.6488], ["Sc", 0.8371, 0.5617, 0.8183], ["O", 0.1151, 0.0956, 0.5729], ["Sc", 0.3301, 0.8452, 0.2901], ["O", 0.1549, 0.8453, 0.2622], ["O", 0.182, 0.4573, 0.515], ["O", 0.3155, 0.1704, 0.3375], ["O", 0.8286, 0.0641, 0.6607], ["Al", 0.6456, 0.8326, 0.5079], ["Sc", 0.8022, 0.8641, 0.3888], ["Sc", 0.9876, 0.668, 0.2946], ["O", 0.8221, 0.1638, 0.7676], ["O", 0.5095, 0.9913, 0.2623], ["O", 0.1454, 0.6619, 0.5585], ["Sc", 0.7411, 0.4949, 0.4062], ["O", 0.2954, 0.9283, 0.3668], ["O", 0.5274, 0.649, 0.5321], ["O", 0.0882, 0.3282, 0.8055], ["O", 0.2287, 0.1313, 0.8816], ["Sc", 0.4516, 0.8859, 0.4234], ["O", 0.1175, 0.5828, 0.3102], ["O", 0.5786, 0.9238, 0.7474], ["O", 0.0117, 0.783, 0.3645], ["O", 0.7008, 0.6552, 0.3661], ["Sc", 0.0978, 0.5, 0.6209], ["Sc", 0.0239, 0.9041, 0.7548], ["Al", 0.8271, 0.6789, 0.5123], ["O", 0.7953, 0.8024, 0.4757], ["O", 0.2862, 0.2508, 0.4663], ["O", 0.9509, 0.1678, 0.4884], ["O", 0.9447, 0.6442, 0.4705], ["Sc", 0.6144, 0.6623, 0.7399], ["O", 0.3985, 0.401, 0.5773], ["O", 0.8968, 0.7729, 0.5785], ["O", 0.2619, 0.0569, 0.7683], ["Sc", 0.3557, 0.0593, 0.8446], ["O", 0.4203, 0.6436, 0.7411], ["O", 0.5102, 0.2588, 0.8316], ["H", 0.867, 0.7614, 0.2212], ["H", 0.1112, 0.0752, 0.2192], ["H", 0.4105, 0.4646, 0.2456], ["H", 0.875, 0.2468, 0.2247], ["H", 0.7798, 0.0729, 0.9135], ["H", 0.1406, 0.0697, 0.9007], ["H", 0.6055, 0.2873, 0.8431], ["H", 0.7778, 0.3904, 0.9184]]}, "structure_after_r2scan": {"lattice_angstrom": [[11.0, 0.0, 0.0], [-5.5, 9.526, 0.0], [0.0, 0.0, 22.658]], "sites_fractional": [["Mo", 0.0918, 0.594, 0.0655], ["S", 0.7568, 0.2583, 0.998], ["S", 0.7566, 0.2588, 0.1343], ["Mo", 0.2579, 0.9264, 0.0652], ["S", 0.9252, 0.595, 0.9971], ["S", 0.9254, 0.5937, 0.1348], ["Mo", 0.0916, 0.0937, 0.0654], ["S", 0.7583, 0.7599, 0.9955], ["S", 0.7549, 0.7614, 0.1329], ["Mo", 0.2577, 0.4273, 0.0656], ["S", 0.9273, 0.0948, 0.9957], ["S", 0.9234, 0.0921, 0.1338], ["Mo", 0.4251, 0.7605, 0.0645], ["S", 0.0911, 0.427, 0.9962], ["S", 0.091, 0.4268, 0.1345], ["Mo", 0.4249, 0.2601, 0.0652], ["S", 0.0902, 0.9259, 0.9967], ["S", 0.0914, 0.9262, 0.1341], ["Mo", 0.5907, 0.5932, 0.0645], ["S", 0.2583, 0.2617, 0.997], ["S", 0.259, 0.2609, 0.1344], ["Mo", 0.7579, 0.9278, 0.0637], ["S", 0.4237, 0.5928, 0.9956], ["S", 0.4252, 0.5945, 0.1339], ["Mo", 0.5895, 0.0917, 0.0654], ["S", 0.2577, 0.76, 0.9958], ["S", 0.2598, 0.7606, 0.1343], ["Mo", 0.7581, 0.4273, 0.0659], ["S", 0.4238, 0.0931, 0.9959], ["S", 0.424, 0.0929, 0.1345], ["Mo", 0.9239, 0.7602, 0.0658], ["S", 0.5918, 0.4264, 0.996], ["S", 0.5913, 0.4276, 0.1343], ["Mo", 0.9251, 0.2597, 0.0653], ["S", 0.5907, 0.927, 0.9952], ["S", 0.592, 0.9263, 0.1336], ["O", 0.0267, 0.7495, 0.7958], ["O", 0.5258, 0.0123, 0.646], ["O", 0.6412, 0.7839, 0.8251], ["O", 0.8648, 0.7297, 0.2511], ["O", 0.4885, 0.5309, 0.2828], ["O", 0.189, 0.3573, 0.3405], ["O", 0.3563, 0.6375, 0.6188], ["Al", 0.526, 0.3624, 0.6191], ["Sc", 0.8134, 0.4511, 0.6905], ["O", 0.6316, 0.2721, 0.7213], ["Sc", 0.9827, 0.0108, 0.517], ["O", 0.8626, 0.4989, 0.3334], ["O", 0.8175, 0.4154, 0.8785], ["O", 0.9375, 0.4152, 0.5598], ["Sc", 0.7905, 0.1746, 0.4471], ["O", 0.3591, 0.3989, 0.7823], ["Sc", 0.7934, 0.9762, 0.8019], ["Sc", 0.1857, 0.2095, 0.8051], ["O", 0.9261, 0.4724, 0.7753], ["O", 0.4444, 0.9481, 0.8583], ["O", 0.7505, 0.9118, 0.3094], ["Sc", 0.3292, 0.0168, 0.6836], ["O", 0.3848, 0.5167, 0.421], ["O", 0.2704, 0.7247, 0.4471], ["Sc", 0.5032, 0.042, 0.5596], ["O", 0.7985, 0.969, 0.5602], ["O", 0.5534, 0.3839, 0.4037], ["O", 0.86, 0.3098, 0.663], ["Sc", 0.1683, 0.9982, 0.3233], ["Sc", 0.2928, 0.1133, 0.5264], ["Sc", 0.6906, 0.1287, 0.7038], ["Sc", 0.0426, 0.529, 0.491], ["O", 0.3947, 0.2293, 0.666], ["Sc", 0.3421, 0.6782, 0.5309], ["Sc", 0.6944, 0.0653, 0.3116], ["Sc", 0.9774, 0.4094, 0.339], ["O", 0.1247, 0.1797, 0.7162], ["O", 0.6908, 0.9427, 0.4373], ["O", 0.0219, 0.6196, 0.6661], ["Sc", 0.1641, 0.3356, 0.4555], ["Sc", 0.4634, 0.8026, 0.814], ["Sc", 0.4569, 0.1643, 0.3988], ["Sc", 0.0261, 0.1744, 0.3158], ["O", 0.0223, 0.0386, 0.3722], ["O", 0.1155, 0.9198, 0.6769], ["O", 0.8344, 0.851, 0.731], ["Sc", 0.1315, 0.6569, 0.7516], ["Sc", 0.915, 0.3114, 0.8338], ["O", 0.7127, 0.4489, 0.6157], ["Sc", 0.0072, 0.2735, 0.7119], ["O", 0.5132, 0.244, 0.5559], ["O", 0.5311, 0.5, 0.6754], ["Sc", 0.2235, 0.2515, 0.6389], ["O", 0.894, 0.2421, 0.2655], ["O", 0.2554, 0.6352, 0.8153], ["O", 0.5103, 0.878, 0.5175], ["Sc", 0.6872, 0.712, 0.2891], ["Sc", 0.5033, 0.3476, 0.748], ["O", 0.1227, 0.9632, 0.4824], ["O", 0.4032, 0.0374, 0.4732], ["O", 0.09, 0.078, 0.2563], ["O", 0.2958, 0.9715, 0.5902], ["O", 0.0828, 0.4557, 0.4153], ["O", 0.9957, 0.0277, 0.8178], ["O", 0.8015, 0.1154, 0.8774], ["Sc", 0.1589, 0.835, 0.4366], ["O", 0.4408, 0.7874, 0.3519], ["Al", 0.4972, 0.5953, 0.6143], ["O", 0.7112, 0.1668, 0.5342], ["Sc", 0.888, 0.2026, 0.5857], ["O", 0.8822, 0.1976, 0.3677], ["Al", 0.2753, 0.5056, 0.7734], ["O", 0.7019, 0.538, 0.7647], ["Sc", 0.4643, 0.8108, 0.6807], ["Sc", 0.278, 0.6014, 0.3774], ["O", 0.6078, 0.1085, 0.387], ["Sc", 0.4853, 0.4658, 0.4879], ["O", 0.8123, 0.3747, 0.4507], ["Sc", 0.8289, 0.8972, 0.6423], ["O", 0.0879, 0.3176, 0.6223], ["O", 0.3022, 0.8255, 0.7145], ["Sc", 0.3922, 0.3895, 0.3538], ["O", 0.7, 0.5308, 0.4986], ["O", 0.1601, 0.4915, 0.712], ["Sc", 0.0941, 0.794, 0.6097], ["Sc", 0.7331, 0.3655, 0.538], ["O", 0.6249, 0.76, 0.6506], ["Sc", 0.8548, 0.5762, 0.8195], ["O", 0.1341, 0.1121, 0.5761], ["Sc", 0.3516, 0.8625, 0.2935], ["O", 0.1797, 0.8658, 0.2626], ["O", 0.2022, 0.4762, 0.5165], ["O", 0.3372, 0.192, 0.3383], ["O", 0.8478, 0.0816, 0.6619], ["Al", 0.6659, 0.8515, 0.5094], ["Sc", 0.8256, 0.8856, 0.3911], ["Sc", 0.0129, 0.6893, 0.2964], ["O", 0.8406, 0.1785, 0.7687], ["O", 0.5316, 0.0059, 0.2632], ["O", 0.1638, 0.6792, 0.56], ["Sc", 0.7656, 0.5141, 0.4077], ["O", 0.3188, 0.9509, 0.3684], ["O", 0.5466, 0.6672, 0.5331], ["O", 0.1038, 0.3424, 0.8082], ["O", 0.2359, 0.1258, 0.8845], ["Sc", 0.4746, 0.9094, 0.4261], ["O", 0.1481, 0.6094, 0.3113], ["O", 0.6013, 0.9388, 0.7481], ["O", 0.0379, 0.8051, 0.3654], ["O", 0.7309, 0.6779, 0.3662], ["Sc", 0.117, 0.5167, 0.6227], ["Sc", 0.0403, 0.9207, 0.7567], ["Al", 0.8479, 0.6979, 0.5132], ["O", 0.8145, 0.8205, 0.4772], ["O", 0.3088, 0.2691, 0.4686], ["O", 0.972, 0.186, 0.4899], ["O", 0.9659, 0.6642, 0.4712], ["Sc", 0.6315, 0.6771, 0.741], ["O", 0.4192, 0.4189, 0.5781], ["O", 0.9161, 0.7922, 0.5796], ["O", 0.2837, 0.0768, 0.7701], ["Sc", 0.3764, 0.0751, 0.8459], ["O", 0.4377, 0.6588, 0.7427], ["O", 0.5256, 0.2773, 0.8352], ["H", 0.9212, 0.8176, 0.2304], ["H", 0.1468, 0.1142, 0.2215], ["H", 0.4293, 0.5114, 0.2486], ["H", 0.8977, 0.2602, 0.2237], ["H", 0.7072, 0.0813, 0.8918], ["H", 0.14, 0.0538, 0.8923], ["H", 0.6223, 0.31, 0.8459], ["H", 0.7811, 0.391, 0.918]]}, "definitions": "The barrier for holes is the channel's valence edge less the insulator's, and that for electrons is the insulator's conduction edge less the channel's. By our own rule, the glass's valence edge passes over one filled level for every 20 anions, which in oxides usually puts it 0.2 to 0.7 eV under the highest, and with nitrogen can put it further. Its conduction edge passes over up to as many empty levels that are spread over fewer than ten atoms.", "run_times": ["r²SCAN and HSE06 on the channel in our DFT code, 2 runs (3 to 12 atoms): 8 to 30 s each on 16 vCPUs (AMD EPYC, Intel Xeon).", "melt, quench and vibrations of the glass with PET-MAD, 6 runs (105 atoms): 1,690 to 1,758 s each on 4 vCPUs (AMD EPYC).", "r²SCAN relaxation of the glass in our DFT code, 6 runs (105 atoms): 90 to 302 s each on 16 vCPUs (AMD EPYC, Intel Xeon).", "levels of the glass in our DFT code, once with HSE06 and twice with dielectric-dependent PBE0, 6 runs (105 atoms): 228 to 776 s each on 16 vCPUs (AMD EPYC, Intel Xeon).", "melt and quench of the film with PET-MAD, 16 runs (132 atoms): 1,525 to 1,993 s each on 4 vCPUs (AMD EPYC).", "relaxation of the sheet on the film with PET-MAD and D3, 16 runs (168 atoms): 398 to 735 s each on 4 vCPUs (AMD EPYC).", "r²SCAN+rVV10 relaxation of the stack in our DFT code, 16 runs (168 atoms): 62 to 226 s each on 16 vCPUs (AMD EPYC, Intel Xeon)."]}